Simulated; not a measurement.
{"formula": "Pb2CuBr5", "space_group": "C2/c", "property": "orbital make-up of the electronic states", "method": {"name": "r²SCAN+rVV10, with Löwdin's projections of the states", "program": "our DFT code", "known_error": "In our tests on 61 crystals, our DFT code and VASP agreed within 0.05 eV on a centre and 1 point on a share nine times in ten, but another choice of orbitals often changes a share by 10 to 60% of itself, and typically moves a centre by 0.1 eV, or by 0.3 for an early metal's d and 0.7 for a metal's p."}, "notes": ["Our DFT code projects the states on free atoms' orbitals, made orthogonal by Löwdin's method, and our own script averages over energy, so counts and shares are approximate.", "A shell's centre is the mean energy of the middle 80% of its filled states, over all its element's atoms, and its marks are the means around their 10% and 90% points. Its count includes its share of the bonds, so a formally empty shell has one too.", "Energies are from the valence-band top, and states are counted down to −12 eV, or −17 for Pb 6s, Pb 6p and Br 4p. A shell may have gaps between its marks, so its centre is a mean and needn't be a level. Weight in a distant band can pull a mark far out, and the centre too.", "The shares of the highest filled and the lowest empty state are means over any states that are degenerate with them. Those within 0.3 eV can differ, since a flatter band nearby can outweigh that state.", "The rest of the states lies in shells that aren't named, such as most elements' outer s, or in no orbital, as between the atoms. Most metals' empty p shells aren't projected on, so their neighbours' counts and shares take in part of that weight.", "These states are calculated without spin–orbit coupling, which would split Br 4p and Pb 6p.", "The remaining notes are on the crystal's structure and ground state.", "r²SCAN binds monovalent Cu in halides too weakly against divalent Cu and the metal, by 0.3 to 0.5 eV for each Cu atom in our tests against measurement. So it makes the real CuCl, CuBr and CuI unstable, and halides with less Cu too stable.", "r²SCAN+rVV10 puts Cu's and Ag's filled d levels too high, so such a compound's gap is typically 1 to 2 eV too narrow, and can close.", "With spin–orbit coupling a gap in r²SCAN+rVV10 is usually too narrow, so it needn't be nearer the real one than the gap without."], "caution": "The crystal's structure or ground state is in some doubt; see the notes after the results.", "structure": {"cell": {"a": 11.126, "b": 11.093, "c": 11.055, "beta": 120.97}, "sites": [["Pb", "4a", 0, 0, 0], ["Pb", "4c", 0.25, 0.25, 0], ["Cu", "4e", 0, 0.3803, 0.25], ["Br", "4e", 0, 0.8695, 0.25], ["Br", "8f", 0.0975, 0.2341, 0.1557], ["Br", "8f", 0.1981, 0.4818, 0.4379]], "relaxed_in": "r²SCAN+rVV10", "starting_structure": "a calculated one from the Alexandria database"}, "values": {"filled_shells": {"Pb 6s": {"electrons_per_atom": 2.0, "centre_eV": -7.89, "lower_mark_eV": -9.2, "upper_mark_eV": -2.3}, "Pb 6p": {"electrons_per_atom": 1.4, "centre_eV": null, "lower_mark_eV": null, "upper_mark_eV": -1.9}, "Cu 3d": {"electrons_per_atom": 9.8, "centre_eV": -0.67, "lower_mark_eV": -2.9, "upper_mark_eV": -0.2}, "Br 4p": {"electrons_per_atom": 5.4, "centre_eV": -3.16, "lower_mark_eV": -4.7, "upper_mark_eV": -1.7}}, "shares_within_0.3_eV_of_the_valence_band_top_percent": {"Cu 3d": 74, "Br 4p": 21, "Pb 6p": 2, "Pb 6s": 1, "the rest": 2}, "shares_within_0.3_eV_of_the_conduction_band_bottom_percent": {"Pb 6p": 65, "Br 4p": 12, "Cu 3d": 2, "the rest": 20}, "shares_of_the_highest_filled_state_percent": {"Cu 3d": 66, "Br 4p": 29, "Pb 6s": 3, "the rest": 2}, "shares_of_the_lowest_empty_state_percent": {"Pb 6p": 63, "Br 4p": 11, "Cu 3d": 1, "the rest": 25}}, "ground_state": {"method": "r²SCAN+rVV10", "program": "our DFT code", "energy_above_hull_meV_per_atom": 123, "magnetic_order": "none"}, "notes_on_the_results": {"notes": ["Part of Pb 6p lies far down, among the s bands, which pull its lower mark down to −15.2 eV, and can pull its centre too, which comes out at −5.09 eV, so neither is given as a value.", "The remaining notes are on the crystal's structure and ground state.", "The crystal's relaxation moved far from the starting structure."]}, "run_times": {"this_property": ["Our DFT code, r²SCAN+rVV10 single point with density of states (16 atoms, 48 k-points, 384-point k-mesh for the density of states): 57 s on 16 vCPUs (Intel Xeon)."]}}